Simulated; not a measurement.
{"formula": "C6H6ClN", "space_group": "Pnma", "property": "spin–orbit splittings at the band edges", "method": {"name": "r²SCAN with spin–orbit coupling", "program": "dft", "known_error": "In our tests on 11 semiconductors with no atom heavier than tellurium, r²SCAN's split-off energies were typically 5% under the measured ones (in Carrier and Wei, arXiv:cond-mat/0403409), while its gaps are usually too narrow, and its spin splittings have had only one test against measurement (Sakano et al., arXiv:1205.3005)."}, "notes": ["The bands, and so the gap, were made self-consistent with spin–orbit coupling, with no atom moved.", "The crystal has an inversion, which with time reversal keeps every level twofold, so no band's spins are split.", "The remaining notes are on the crystal's structure and ground state.", "In a crystal of molecules, the gap in r²SCAN+rVV10 was typically 35 to 45% narrower than by G₀W₀ in our tests."], "caution": "The crystal's structure or ground state is in some doubt; see the notes after the results.", "values": {"r²SCAN_gap_without_the_coupling_eV": 2.85, "r²SCAN_gap_with_the_coupling_eV": 2.85, "valence_top_at": "Γ", "conduction_bottom_at": "Γ", "valence_spin_splitting_meV": 0, "valence_spin_splitting_coefficient_α_eV_Å": 0, "conduction_spin_splitting_meV": 0, "conduction_spin_splitting_coefficient_α_eV_Å": 0}, "structure": {"cell": {"a": 8.47, "b": 7.112, "c": 9.053}, "sites": [["C", "4c", 0.1181, 0.25, 0.1059], ["C", "4c", 0.3731, 0.25, 0.9106], ["C", "8d", 0.1836, 0.0804, 0.0554], ["C", "8d", 0.1898, 0.5801, 0.4581], ["H", "8d", 0.0664, 0.6307, 0.7814], ["H", "8d", 0.1346, 0.552, 0.093], ["H", "8d", 0.1393, 0.0516, 0.4204], ["N", "4c", -0.0028, 0.25, 0.2078], ["Cl", "4c", 0.0363, 0.25, 0.707]], "relaxed_in": "r²SCAN+rVV10", "starting_structure": "a measured one from the Crystallography Open Database"}, "ground_state": {"method": "r²SCAN+rVV10", "program": "dft", "energy_above_hull_meV_per_atom": 252, "magnetic_order": "none"}, "notes_on_the_results": {"notes": ["Without the coupling, neither edge is a threefold level that lies clear of the other bands, so no split-off energy is given.", "The remaining notes are on the crystal's structure and ground state.", "Learned potentials relaxed some other structures of this formula and put them higher, and DFT didn't calculate them, so one may still be lower."]}, "run_times": {"this_property": ["r²SCAN single point (56 atoms, 16 k-points): 17 s on 4 vCPUs (Intel Xeon).", "r²SCAN single point (56 atoms, 72 k-points): 16 s on 16 vCPUs (Intel Xeon).", "r²SCAN single point with band energies, 3 runs (56 atoms, 16 k-points): from 12 s (bands at 15 k-points) to 13 s (bands at 39 k-points) on 16 vCPUs (Intel Xeon), summing to 37 s.", "r²SCAN+SOC single point with band energies (56 atoms, 16 k-points, with a search for the band edges over many further k-points): 19 s on 16 vCPUs (Intel Xeon).", "Together these used 20 vCPU-minutes."]}}